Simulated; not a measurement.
{"formula": "IrAsP", "space_group": "P2_1", "property": "spontaneous polarisation and its reversal", "method": {"name": "r²SCAN, with a search for a non-polar structure from which the Berry phase could be followed, at 0 K", "program": "The DFT code, with our own scripts for that search", "known_error": "In our tests on eight crystals a second program repeated the reference's energy within about 4 meV per atom, but those references all had sound paths to their crystals, and lay less than 200 meV per atom above them."}, "notes": ["The reference was relaxed with its symmetry held, and is given with its own axes, origin and order of sites.", "The search went on to far references, which take a large shear, or a shift of over 1.2 Å for some atom or 0.56 Å as a root mean square.", "Of six far references that were found, DFT was given only the two that a learned potential, PET-OMat, chose after relaxing each itself. No value here is the potential's.", "References were sought only in the crystal's primitive cell. An antipolar order that needs a larger cell wasn't tried, and could lie far lower, even below the crystal.", "The values leave out spin–orbit coupling."], "caution": "Some of these results are doubtful; see the notes after them.", "values": {"spontaneous_polarisation_μC_per_cm2": null, "switching_barrier_upper_bound_meV_per_atom": null, "polar_well_depth_upper_bound_meV_per_atom": null, "ideal_switching_field_upper_bound_MV_per_cm": null, "reference_energy_above_the_crystal_meV_per_atom": 576, "reference_structure": {"space_group": "P-1", "cell": {"a": 6.06, "b": 6.104, "c": 6.466, "alpha": 113.37, "beta": 90.51, "gamma": 92.45}, "sites": [["Ir", "2i", 0.178, 0.4084, 0.1967], ["Ir", "2i", 0.3424, 0.0677, 0.7877], ["As", "2i", 0.2154, 0.4574, 0.829], ["As", "2i", 0.2941, 0.8615, 0.3596], ["P", "1a", 0, 0, 0], ["P", "1g", 0, 0.5, 0.5], ["P", "2i", 0.4811, 0.7516, 0.8501]]}}, "structure": {"cell": {"a": 5.934, "b": 5.947, "c": 6.034, "beta": 112.25}, "sites": [["Ir", "2a", 0.2196, 0, 0.4676], ["Ir", "2a", 0.2365, 0.5015, 0.9501], ["As", "2a", 0.1643, 0.8801, 0.0631], ["As", "2a", 0.3416, 0.3832, 0.3805], ["P", "2a", 0.162, 0.6332, 0.5663], ["P", "2a", 0.3464, 0.1274, 0.8761]], "relaxed_in": "r²SCAN", "starting_structure": "a calculated one from the Alexandria database"}, "ground_state": {"method": "r²SCAN", "program": "dft", "energy_above_hull_meV_per_atom": 37, "magnetic_order": "none"}, "notes_on_the_results": {"notes": ["No polarisation or barrier is given. The reference is a non-polar structure halfway to the reversed crystal, but it has no gap, or one under 0.15 eV, in r²SCAN (whose gaps are usually too narrow). Each atom is taken straight to a nearby place of its kind in the reversed copy, so routes on which a group turns far, and most on which layers slide, aren't tried.", "The reference lies so high that it says little of how firmly the crystal is polar, and no depth is given for the polar well.", "A far one, in space group P2_1/c, lies 284 meV per atom above the crystal. It gives no polarisation, since it has no gap, or one under 0.15 eV, in r²SCAN (whose gaps are usually too narrow).", "A far one, in space group P-1, lies 576 meV per atom above the crystal. It gives no polarisation, since it has no gap, or one under 0.15 eV, in r²SCAN (whose gaps are usually too narrow).", "The remaining notes are on the crystal's structure and ground state.", "The crystal lies 37 meV per atom above another structure of this formula, one from Alexandria in space group P2_1/c.", "At its size, the gap in r²SCAN is typically 20 to 40% too narrow, by our tests, and can be under half the real one."]}, "run_times": {"this_property": ["r²SCAN relaxation, 6 runs (12 atoms): from 19 s (96 k-points, 17 steps) to 42 s (120 k-points, 14 steps) on 16 vCPUs, summing to 2.7 min.", "r²SCAN single point, 3 runs (12 atoms): from 16 s (448 k-points) to 31 s (392 k-points) on 16 vCPUs, summing to 67 s.", "The learned potential PET-OMat, screening of polarisation-switching paths (12 atoms, 6 paths): 33 s on 4 vCPUs (AMD EPYC).", "Together these used 64 vCPU-minutes."]}}